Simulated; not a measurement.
{"formula": "ZnPtTeO6", "space_group": "P-31c", "property": "large polarons", "method": {"name": "r²SCAN, by Fröhlich's model and Feynman's solution of it, from the band masses, the Born charges and the vibrations at Γ", "program": "dft", "known_error": "In our tests on six simple semiconductors and halides, the electrons' coupling lay within 20% of the value that follows from measurements in five (listed by Devreese, arXiv:cond-mat/0004497) and was half of it in CuCl (whose measured phonon we took from memory), and holes, edges of d or f bands and compounds of Pb, Bi or Po weren't tested."}, "notes": ["Spin–orbit coupling is left out. Where an edge is made of the levels of Pt or Te, other than s levels, it can change that carrier's mass severalfold, and the other values change with the mass.", "Masses are in electron masses, at the polar phonons' energy from each band edge, and α is the Fröhlich coupling. The model leaves out short-range forces, which can trap a carrier whatever its α.", "Here k is in the reciprocal vectors of the cell that is given.", "The remaining notes are on the crystal's structure and ground state.", "The gap of an oxide of Zn, Cd, In or tetravalent Sn in r²SCAN is often half the real one."], "values": {"electron_frohlich_coupling": 1.25, "electron_polaron_binding_meV": 60, "electron_polaron_mass_m_e": 0.51, "hole_frohlich_coupling": null, "hole_polaron_binding_meV": null, "hole_polaron_mass_m_e": null, "mean_longitudinal_polar_phonon_meV": 47}, "structure": {"cell": {"a": 5.136, "c": 8.893}, "sites": [["Zn", "2b", 0, 0, 0], ["Pt", "2c", "1/3", "2/3", 0.25], ["Te", "2d", "2/3", "1/3", 0.25], ["O", "12i", 0.0091, 0.3541, 0.6317]], "relaxed_in": "r²SCAN", "starting_structure": "a calculated one from the Alexandria database"}, "ground_state": {"method": "r²SCAN", "program": "dft", "energy_above_hull_meV_per_atom": 9, "magnetic_order": "none"}, "notes_on_the_results": {"notes": ["ε∞ is 5.22 and ε₀ is 12.2, and 1/ε∞ − 1/ε₀, as a mean over directions, is 0.112. The longitudinal polar modes that screen most lie between 21 and 85 meV. One mean stands for them only roughly.", "Electrons, at Γ: the conductivity mass is 0.40, and α uses ⟨√m⟩² = 0.40. Summed over the polar modes, α is 1.25, and with a mean phonon of 48 meV the length √(ħ/2mω) is 14.2 Å. The polaron is bound by 60.3 meV, and its mass is 0.51.", "Holes, at a point near k = (0.53, −0.06, 0.35): the conductivity mass is 3.3, and α uses ⟨√m⟩² = 4.1. Summed over the polar modes, α is 3.95, and with a mean phonon of 48 meV the length √(ħ/2mω) is 4.4 Å. The polaron is bound by 200 meV, and its mass is 12. With the band's anisotropy, the coupling adds to the polaron's mass, to first order, as α = 5.22 would in a round band. By direction and band, the masses run from about 1.8 to 21 or more, so one mass stands for them only roughly. So heavy a carrier, with so short a length, may really be a small polaron, which this model doesn't describe. The band is no ellipsoid, and by a rough estimate its warping could change the polaron's mass by over a fifth. None of these numbers for the holes counts as a value, since in some directions their band turns back short of the energy at which its mass is fitted, so that the fitted masses jump from one direction to the next.", "Each band within 0.12 eV of an edge is calculated out to 0.4 Å⁻¹ from it, and interpolated smoothly between the calculated directions. The conductivity mass is from the carriers' mean squared speed in those bands, by Boltzmann's weights. Their kT is set to two fifths of the phonons' energy, so that a parabolic band's current would be carried at that energy.", "For the coupling and the range of masses, a band is taken as a parabola in each direction, which understates α and the polaron's mass where it flattens further out. Where it doesn't reach the phonons' energy, the parabola is fitted where it comes nearest to that, and is rough. In the coupling, a split-off band counts by its Boltzmann factor at 300 K, or is left out if it's over 0.04 eV away and flat in some direction. A polaron's mass is the conductivity mass times the factor that Feynman's whole solution gives for the ellipsoid that best fits its band.", "The remaining notes are on the crystal's structure and ground state.", "The crystal lies 9 meV per atom above another structure of this formula, one built by analogy with a form of NiPtTeO₆, in space group P4_2nm."]}, "run_times": {"this_property": ["r²SCAN DFPT Γ-point phonons, permittivity and Born charges with their ground state (18 atoms, 75 k-points, further k-points of its own for the field's response): 33 s on 16 vCPUs (AMD EPYC).", "r²SCAN single point with band energies, 2 runs (18 atoms, 48 k-points): 5 s (bands at 1 k-point) and 14 s (bands at 56 k-points) on 4 vCPUs (AMD EPYC).", "r²SCAN single point with band energies (18 atoms, 48 k-points, bands at 197 k-points): 14 s on 16 vCPUs (AMD EPYC).", "Together these used 14 vCPU-minutes."]}}